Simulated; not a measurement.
{"formula": "Co2FeSi", "space_group": "Fm-3m", "property": "relaxed structure and ground state", "method": {"name": "PBEsol", "program": "dft", "in_general": "The crystal is relaxed with density functional theory in a plane-wave PAW code, using PBEsol, a GGA functional, with spin. DFT starts from a learned potential's guess (PET-MAD or PET-OMat) where that lies near the starting structure, and from the starting structure too where the guess goes far. A few collinear magnetic orders are tried wherever a moment survives, and the relaxation keeps the starting symmetry unless such an order lowers it. All this is at 0 K, for perfectly ordered crystals, without zero-point energy, spin–orbit coupling, a Hubbard U or long-range dispersion forces."}, "values": {"volume_Å3_per_atom": 10.68, "density_g_per_cm3": 7.84, "formation_energy_eV_per_atom": -0.385, "band_gap_eV": 0.0, "magnetic_order": "ferromagnetic", "net_spin_moment_μB_per_formula_unit": 5.29, "largest_atomic_spin_moment_μB": 2.68}, "structure": {"cell": {"a": 5.549}, "sites": [["Co", "8c", 0.25, 0.25, 0.25], ["Fe", "4a", 0, 0, 0], ["Si", "4b", 0.5, 0.5, 0.5]], "relaxed_in": "PBEsol", "starting_structure": "a calculated one from the Materials Project", "before_relaxation": {"space_group": "Fm-3m", "cell": {"a": 5.599}, "sites": [["Co", "8c", 0.25, 0.25, 0.25], ["Fe", "4a", 0, 0, 0], ["Si", "4b", 0.5, 0.5, 0.5]]}}, "notes_on_the_results": {"notes": ["Relaxed Co₂FeSi: space group Fm-3m, 4 atoms in the primitive cell, 10.68 Å³ per atom, 7.84 g/cm³", "Neighbours: Co has 4 Si at 2.40 Å, 4 Fe at 2.40 Å and 6 Co at 2.77 Å. Fe has 8 Co at 2.40 Å and 6 Si at 2.77 Å. Si has 8 Co at 2.40 Å and 6 Fe at 2.77 Å. The shortest Fe–Fe distance is 3.92 Å and Si–Si 3.92 Å.", "Formation energy: −0.385 eV per atom, from ferromagnetic hcp Co (space group P6_3/mmc), hcp Fe (space group P6_3/mmc, antiferromagnetic in PBEsol, unlike the real metal; PBEsol puts this form 37 meV per atom lower than bcc Fe) and Si (space group Fd-3m).", "Magnetism: ferromagnetic, with a net moment of 5.29 μB per formula unit (μ₀M = 1.443 T). The moments within atomic spheres, whose radii are about 0.4 of each atom's shortest bond and so grow with it, are Co 1.31, Fe 2.68 μB.", "This is the lowest state found from nine collinear starts. On the structure relaxed from parallel spins, rougher runs with fewer k-points give the states these energies in meV per Co or Fe atom, by the share of pairs that are opposed: parallel, 0; 1/4 of Co–Fe at 2.40 Å and 1/3 of Co–Co at 2.77 Å (0.9 μB on Co), +78; 1/4 of Co–Fe at 2.40 Å and half of Co–Co at 2.77 Å (0.9 μB on Co), +88. With each relaxed and with the full k-points, the best other state of short period lies 77 meV per Co or Fe atom higher. An order that turns over less often, as with two layers up and two down, or unevenly, as with one spin in four, lies closer to parallel spins, at +64 meV per Co or Fe atom with the full k-points, but isn't counted as the best other state. The list leaves out further states, from +124 up.", "Band gap (PBEsol): none, so it is a metal. The density of states at the Fermi level, averaged over about 0.1 eV, is 0.94 per eV per atom. Its spin polarisation is 61%, in favour of the minority spin."]}, "run_times": {"this_calculation": ["PBEsol single point, 9 runs: from 4 s (4 atoms, 6×6×6 k-mesh, spin-polarised) to 63 s (16 atoms, 256 k-points, spin-polarised, light settings) on 4 vCPUs, summing to 2.2 min.", "PBEsol single point (16 atoms, 528 k-points, spin-polarised): 29 s on 16 vCPUs (Intel Xeon).", "PBEsol relaxation, 2 runs (4 atoms, spin-polarised): 9 s (1,024 k-points, 6 steps) and 24 s (17×17×17 k-mesh, 5 steps) on 4 vCPUs (AMD EPYC).", "PBEsol relaxation, 3 runs (spin-polarised): from 5 s (8 atoms, 500 k-points, 5 steps) to 27 s (8 atoms, 490 k-points, 10 steps) on 16 vCPUs, summing to 42 s.", "PBEsol single point, 3 runs (spin-polarised, light settings): from 8 s to 25 s (both of those: 4 atoms, 9×9×9 k-mesh) on 4 vCPUs (AMD EPYC), summing to 51 s.", "PBEsol single point with band energies (4 atoms, 17×17×17 k-mesh, bands at 177 k-points, spin-polarised): 11 s on 4 vCPUs (AMD EPYC).", "Together these used 34 vCPU-minutes."]}}